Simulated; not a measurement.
{"formula": "Cs2RbVBr6", "space_group": "Fm-3m", "property": "Bader charges", "method": {"name": "r²SCAN+U+rVV10 (U = 1 eV on V), with Bader's analysis of the density", "program": "our DFT code", "known_error": "In our tests on over 100 crystals, our DFT code's and VASP's mean charges of an element differed by 0.01 e in the median, and by about 0.3 e at most, in perchlorates, where our DFT code's match a calculation with all the electrons."}, "notes": ["A Bader charge is not an oxidation state: in a salt it's usually smaller, and in an alloy it also counts how the atoms share the space.", "Our own script averages the atoms' charges, and gives any maximum of the density on a bond between two like atoms of a non-metal or metalloid to those atoms.", "The remaining notes are on the crystal's structure and ground state.", "In our tests on five chlorides and bromides, the gap in r²SCAN with a U was up to 1.5 eV too narrow.", "r²SCAN+U+rVV10 can choose the wrong magnetic order, or give one to a crystal that really has none."], "caution": "The crystal's structure or ground state is in some doubt; see the notes after the results.", "values": {"mean_charges_e": {"Cs": 0.88, "Rb": 0.82, "V": 1.66, "Br": -0.71}, "mean_basin_volumes_Å3": {"Cs": 43.2, "Rb": 25.3, "V": 10.1, "Br": 41.1}}, "structure": {"cell": {"a": 11.399}, "sites": [["Cs", "8c", 0.25, 0.25, 0.25], ["Rb", "4a", 0, 0, 0], ["V", "4b", 0.5, 0.5, 0.5], ["Br", "24e", 0.2772, 0, 0]], "relaxed_in": "r²SCAN+U+rVV10 (U = 1 eV on V)", "starting_structure": "a calculated one from the Alexandria database"}, "ground_state": {"method": "r²SCAN+U+rVV10", "program": "our DFT code", "energy_above_hull_meV_per_atom": 39, "magnetic_order": "ferromagnetic", "kind_of_order_is_decided_in_this_method": false}, "notes_on_the_results": {"notes": ["The remaining notes are on the crystal's structure and ground state.", "The magnetic order is undecided, since the lowest states are too close to rank with confidence. The spins lie 8.1 Å or more apart and hardly couple, so they would be paramagnetic at all but the lowest temperatures.", "The gap depends on the order: in r²SCAN+U+rVV10 and on the same k-points, another state, with opposed spins and no net moment, has a gap that is 0.09 eV wider."]}, "run_times": {"this_property": ["Our DFT code, r²SCAN+U+rVV10 single point with Bader charges (10 atoms, 128 k-points, spin-polarised): 29 s on 16 vCPUs (Intel Xeon)."]}}